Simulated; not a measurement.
{"formula": "Sr2La2Cr3MoO12", "space_group": "C2/m", "property": "band gap and magnetic moments under pressure", "method": {"name": "r²SCAN+U (U = 1 eV on Cr and 2.7 eV on Mo), from cells of slightly less and more volume with the shape and atoms relaxed, at 0 K", "program": "dft", "known_error": "In our tests of r²SCAN on nine mostly stiff crystals without moments, the gap's dE/d ln V was on average 1.0 eV from the measured one and its dE/dP 7 meV per GPa, though a soft crystal's error per GPa can be many times that, and those tests say nothing of a magnet's slopes."}, "notes": ["The remaining notes are on the crystal's structure and ground state.", "The gap in r²SCAN+U may be too narrow, but a U on Mo or W can also open a gap in a crystal that is really a metal.", "r²SCAN+U can choose the wrong magnetic order, or give one to a crystal that really has none."], "caution": "Some of these results are doubtful; see the notes after them.", "structure": {"cell": {"a": 9.51, "b": 5.531, "c": 9.539, "beta": 108.16}, "sites": [["Sr", "4i", 0.1213, 0, 0.3649], ["La", "4i", 0.3765, 0, 0.1199], ["Cr", "2a", 0, 0, 0], ["Cr", "4i", 0.2516, 0, 0.7529], ["Mo", "2d", 0, 0.5, 0.5], ["O", "4i", 0.1584, 0, 0.9074], ["O", "4i", 0.352, 0, 0.5952], ["O", "8j", 0.1059, 0.2566, 0.1371], ["O", "8j", 0.1128, 0.2545, 0.6454]], "relaxed_in": "r²SCAN+U (U = 1 eV on Cr and 2.7 eV on Mo)", "starting_structure": "a calculated one from the Materials Project"}, "values": {"gap_slope_with_pressure_meV_per_GPa": -12.4, "gap_slope_with_log_volume_eV": 2.27, "least_direct_gap_slope_with_log_volume_eV": 1.82, "log_moment_slope_with_log_volume": 0.32, "hydrostatic_bulk_modulus_GPa": 182}, "ground_state": {"method": "r²SCAN+U", "program": "dft", "energy_above_hull_meV_per_atom": 6, "band_gap_eV": 1.03, "magnetic_order": "ferrimagnetic"}, "notes_on_the_results": {"notes": ["With 2% less and more volume (steps of 0.02 in ln V), and the shape and atoms relaxed, in the same magnetic order, the pressure changes by +3.82 and −3.48 GPa, which is a bulk modulus of 182 GPa. Each 1% of volume changes a by 0.34%, b by 0.36% and c by 0.32%, and the angles too.", "The r²SCAN+U gap changes by −45 meV when squeezed and by +46 meV when stretched, so dE/d ln V is 2.27 eV and dE/dP is −12.4 meV per GPa.", "The least direct gap changes by −36 meV when squeezed and by +37 meV when stretched, so its dE/d ln V is 1.82 eV and its dE/dP is −10.0 meV per GPa.", "The integral of the spin density's size, which is 0.50 μB per atom, changes by −0.63% when squeezed and by +0.63% when stretched, so d ln m/d ln V is 0.32. The net moment doesn't change.", "Its elastic constants didn't settle whether the structure is mechanically stable, and these results are for it with its symmetry kept."]}, "run_times": {"this_property": ["r²SCAN+U relaxation in a fixed cell, 7 runs (20 atoms, 192 k-points, spin-polarised): from 36 s (2 steps) to 90 s (5 steps) on 16 vCPUs (AMD EPYC), summing to 7.5 min.", "r²SCAN+U single point with band energies, 3 runs (20 atoms, 192 k-points, spin-polarised): from 28 s (bands at 52 k-points) to 35 s (bands at 63 k-points) on 16 vCPUs (AMD EPYC), summing to 96 s.", "Together these used 2.4 vCPU-hours."]}}